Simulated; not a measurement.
{"step": "Ti(C6H6)2* → Ti(C6H6)* + C6H6*", "abbreviations": {"C6H6": "benzene, C6H6"}, "face": "γ-TiAl(110)", "about": "Part of a network of reactions for the thermal atomic layer deposition of TiAl on itself. The slab was cut from the crystal at rev-vdW-DF2's lattice (a = 2.808, c = 4.064 Å), and is 8.4 Å thick, with its lowest 57% of atoms held and Al outermost. Its indices are those of the usual four-atom cell, whose a is √2 times that one. In rev-vdW-DF2 it had the lowest surface energy, by only 1 to 3%, of 8 endings of 5 low-index faces that aren't polar, each in its smallest cell, at chemical potentials midway between those of the film's equilibria with its two neighbouring solids. In rev-vdW-DF2's tests of this slab with Cl, CO and an adatom, a finer k-mesh than the energies' moved an energy of adsorption by up to 0.02 eV (1.3%), a wider cell (where the site was the same) by 0.02 eV (1.4%), and more held layers by 0.09 eV (6.0%), where the percentages are of those energies' mean size. The film is taken to be this form of the crystal, though it may grow in another, or be amorphous. The clean slab has no moment in rev-vdW-DF2, but r²SCAN+rVV10 has a magnetic state that is 5 meV an atom lower, which isn't used.", "method": "Plane-wave PAW DFT in our DFT code. rev-vdW-DF2 made the structures and vibrations, from starts that learned potentials proposed, and r²SCAN+rVV10, optB88-vdW and RPBE are single points on those structures. optB88-vdW is close kin to rev-vdW-DF2, so their agreement shows little, and RPBE has no dispersion, so it binds large fragments too weakly. A star marks what is adsorbed. Each fragment is alone in its cell on a clean face, where a film that grows is crowded and rough. Energies are electronic, with no zero-point energy unless they say so. The slab is Al64Ti48, with its lowest 64 atoms held, in a cell of 1.83 nm² by 27.5 Å, with a dipole correction. Its k-mesh is 2×2 shifted for structures and 2×2 shifted for energies, which are extrapolated from a Gaussian smearing of 0.2 eV. Each energy had a search for lower electronic states. rev-vdW-DF2's also tested for a magnet, and the other methods have spin only where it found one. Wavenumbers are with the slab held still, so by the reduced mass the stretch of a bond to one of its atoms is too low, by up to about half where that atom is much the lighter. Reactants and products are each at their lowest found, and apart, from runs that aren't among those timed here. For a metal complex that any cycle doses, a whole silane, H2, O2, O3 and N2O, that is only among the forms in which it lands from the gas. Free molecules and solids were relaxed in rev-vdW-DF2 too, in cells and meshes of their own, and each method has one cutoff for them and the slab. Atoms count as bonded within 1.22 times the sum of their covalent radii plus 0.1 Å, and hollows of different stacking aren't told apart.", "search": "The learned potential PET-MAD began 32 scans, and refined the lowest, which it also tried at 24 other places. Another learned potential climbed from 32 copies of the lowest tops. DFT tried 1 of the lowest paths, and a lower one may exist. Moves between sites and conformers are taken to be faster than the step. One calculator jumped between all these structures, which is the likely cause of any warning on its trajectory's energy.", "known_errors": ["Against 15 barriers of small molecules on Ru, Rh, Ir and NiAl, derived from measurements (three are those of functionals that match molecular beams, one of them RPBE), the mean absolute error was 0.41 eV (46% of the mean size) in rev-vdW-DF2, 0.50 (55%) in r²SCAN+rVV10, 0.35 (39%) in optB88-vdW and 0.16 (18%) in RPBE. On average rev-vdW-DF2 put the 7 from the gas 0.56 eV (77%) too low, the 5 splittings on the surface 0.29 eV (31%) too low and the 3 recombinations 0.28 eV (22%) too high. In rev-vdW-DF2, 29 differences between them of over 0.2 eV (0.87 on average) were 58% off, and 86% had the right sign. So rev-vdW-DF2 missed our pass mark (0.2 eV and 25%, with differences under 50% off and 85% right in sign). RPBE met it. Trends between faces are barely tested. No measured case had a halogen, a precursor or a large ligand, or was on Mo or a silicide.", "In all 26 whole reactions that were checked against tabulated enthalpies (of metal halides, carbonyls and RuO₄), all four methods put the way from the gaseous precursor to the film too far uphill, by a mean 1.6 to 1.9 eV a molecule (47% to 57% of the mean size). Their spread doesn't show this error, and how it's shared among the steps is unknown.", "A random 162 steps were searched again on PET-MAD alone, about three times as hard and from another seed. In rev-vdW-DF2 its top was over 0.1 eV lower (about 14% of a typical barrier) in 24, and that much higher in 11. Only 10 of the lower ones were converged saddles that lead to the products, and those were at most 0.5 eV lower.", "As a test of the program alone, VASP made r²SCAN+rVV10 single points on the same structures for 1099 steps of smaller fragments without spin. Its barriers differed from our DFT code's by a mean 0.004 eV (0.6% of their mean size), and by at most 0.03."], "outcome": "The top is a saddle that was converged on DFT's forces, with a negative curvature along its mode. DFT relaxations from its two sides gave the structures before and after it. Those could stop at 0.05 eV/Å, so either may be a shelf and no true minimum. The saddle's mode hardly changes the reacting Ti–C distance, so it's mainly another motion, such as a turn, a slide or an approach to the slab.", "top_above_the_reactants_eV": {"rev-vdW-DF2": 1.1, "r²SCAN+rVV10": 1.14, "optB88-vdW": 1.06, "RPBE": 1.28, "range": "0.22 eV, 19% of their mean size (0.08 eV without RPBE)"}, "top_above_the_free_molecule_eV": {"rev-vdW-DF2": 0.38, "r²SCAN+rVV10": 0.39, "optB88-vdW": 0.23, "RPBE": 1.42, "range": "1.19 eV, 197% of their mean size (0.16 eV without RPBE)", "signs": "agree"}, "reaction_energy_eV": {"rev-vdW-DF2": -1.5, "r²SCAN+rVV10": -1.56, "optB88-vdW": -1.52, "RPBE": -1.4, "range": "0.16 eV, 11% of their mean size (0.06 eV without RPBE)", "signs": "agree"}, "rates": {"about": "By transition-state theory, at kT/h over the highest in free energy of the top and the two sides, with no tunnelling, diffusion or count of equivalent paths. Where two fragments meet, a constant is per site, and is to be multiplied by both coverages. The adsorbate's atoms vibrate harmonically on a rigid slab, with imaginary modes and those under 50 cm⁻¹ raised to that, which understates the entropy of what is loosely bound.", "°C": [200, 300, 400], "forward": {"rev-vdW-DF2_zero_point_change_to_the_top_eV": -0.01, "rev-vdW-DF2_prefactor_over_the_top_at_300_°C_per_s": "3.1e+12", "log10_rate_constant_per_s": {"rev-vdW-DF2": [0.8, 2.9, 4.3], "r²SCAN+rVV10": [0.5, 2.6, 4.1], "optB88-vdW": [1.3, 3.3, 4.7], "RPBE": [-1.0, 1.3, 3.0], "range": [2.3, 2.0, 1.7], "range_without_RPBE": [0.8, 0.7, 0.6]}}, "backward": {"rev-vdW-DF2_zero_point_change_to_the_top_eV": -0.06, "rev-vdW-DF2_prefactor_over_the_top_at_300_°C_per_s": "4.9e+11", "log10_rate_constant_per_s": {"rev-vdW-DF2": [-15.5, -10.7, -7.4], "r²SCAN+rVV10": [-16.5, -11.5, -8.1], "optB88-vdW": [-15.2, -10.5, -7.2], "RPBE": [-16.2, -11.3, -7.9], "range": [1.3, 1.0, 0.9], "range_without_RPBE": [1.3, 1.0, 0.9]}}, "from_the_gas": {"about": "Of an ideal gas that is trapped at every collision, and then either leaves or takes this step, on 15 sites a nm².", "collisions_per_site_and_s_at_10_Pa": [5700.0, 5100.0, 4700.0], "log10_chance_per_collision": {"rev-vdW-DF2": [-8.8, -7.9, -7.2], "r²SCAN+rVV10": [-8.9, -8.0, -7.3], "optB88-vdW": [-7.2, -6.6, -6.1], "RPBE": [-19.9, -17.0, -15.0], "range": [12.7, 10.4, 8.9], "range_without_RPBE": [1.7, 1.4, 1.2]}}}, "in_rev-vdW-DF2": {"apart": {"Ti(C6H6)2*": "no bond to the slab", "Ti(C6H6)*": "Ti to 4 Al and 1 Ti", "C6H6*": "no bond to the slab"}, "along_the_path": {"before": {"eV_against_the_top_on_the_structures_mesh": -1.07, "parting_Ti1–C24_Å": 2.29, "bonded": "no bond to the slab"}, "top": {"eV_against_the_top_on_the_structures_mesh": 0.0, "parting_Ti1–C24_Å": 2.26, "bonded": "Ti to 2 Al"}, "after": {"eV_against_the_top_on_the_structures_mesh": -2.43, "parting_Ti1–C24_Å": 5.08, "bonded": "Ti to 4 Al and 1 Ti"}}, "at_the_top": {"bonds_to_the_slab_Å": {"Ti1–Al(s)": [2.94, 3.04]}, "own_bonds_Å": {"Ti1–C2": 2.34, "Ti1–C4": 2.38, "C2–C4": 1.4, "Ti1–C6": 2.27, "C4–C6": 1.42, "Ti1–C8": 2.33, "C6–C8": 1.43, "Ti1–C10": 2.36, "C8–C10": 1.4, "Ti1–C12": 2.3, "C2–C12": 1.43, "C10–C12": 1.42, "Ti1–C14": 2.51, "C14–C16": 1.4, "C16–C18": 1.4, "C18–C20": 1.41, "Ti1–C22": 2.54, "C20–C22": 1.4, "Ti1–C24": 2.26, "C14–C24": 1.42, "C22–C24": 1.42}, "bader_charge_e": 0.26, "bader_charges_e": {"Ti1": 1.21, "C2": -0.13, "C4": -0.1, "C6": -0.17, "C8": -0.15, "C10": -0.14, "C12": -0.17, "C14": -0.12, "C16": -0.03, "C18": -0.03, "C20": -0.03, "C22": -0.11, "C24": -0.23}, "work_function_eV": {"clean": 4.27, "with_it": 3.38}, "moment_of_the_cell_μB": 0.85, "largest_move_of_a_slab_atom_Å": 0.17, "wavenumbers_cm-1": "148i 37 42 60 66 72 76 87 105 153 167 228 274 306 323 347 385 388 402 575 584 588 589 603 664 674 730 778 779 810 814 820 870 880 913 941 951 960 963 984 993 994 998 1000 1024 1089 1113 1120 1132 1142 1145 1306 1320 1332 1359 1410 1416 1427 1435 1442 1470 1491 1532 2976 2997 3063 3066 3072 3081 3086 3088 3096 3101 3102 3110", "structure_Å": "Ti1 0.00 0.00 2.79; C2 1.60 0.51 4.42; H3 2.18 -0.19 5.02; C4 0.39 1.01 4.91; H5 0.02 0.67 5.87; C6 -0.47 1.81 4.09; H7 -1.44 2.14 4.46; C8 0.07 2.33 2.87; H9 -0.48 3.07 2.28; C10 1.34 1.91 2.45; H11 1.72 2.27 1.49; C12 2.08 0.91 3.14; H13 3.05 0.59 2.76; C14 -2.04 -1.33 3.42; H15 -2.96 -0.92 3.01; C16 -1.77 -1.29 4.80; H17 -2.49 -0.81 5.47; C18 -0.61 -1.88 5.32; H19 -0.42 -1.85 6.39; C20 0.33 -2.47 4.45; H21 1.25 -2.90 4.86; C22 0.09 -2.52 3.08; H23 0.79 -3.02 2.40; C24 -1.10 -1.96 2.57; H25 -1.31 -2.04 1.50; Al(s) -0.90 0.97 0.17; Al(s) 1.39 -0.66 0.17"}}, "notes": ["Ti(C6H6)2* is taken as it lands from the gas, with no full bond from its Ti to the slab. A form with one may be much lower, and may be the one in which it lands on another face.", "Whatever has over nine atoms other than H is in a wider cell than the rest. Each energy is taken against its own cell's clean slab.", "In RPBE the reactant lies above the free molecule at this structure, so that method's rates here mean little."], "doubts": ["Some of these results are doubtful; see the notes after them."], "notes_on_the_results": {"doubts": ["Ti(C6H6)* has a moment, but r²SCAN+rVV10 would make the whole slab a magnet. So that method ran without spin, and its energy includes rev-vdW-DF2's change with spin, of -0.01 eV.", "Ti(C6H6)* has a moment in RPBE that differs from rev-vdW-DF2's by over 2 μB, so that energy may include the slab's own magnetism.", "The top has a moment, but r²SCAN+rVV10 would make the whole slab a magnet. So that method ran without spin, and its energy includes rev-vdW-DF2's change with spin, of -0.02 eV.", "The top has a moment in RPBE that differs from rev-vdW-DF2's by over 2 μB, so that energy may include the slab's own magnetism."]}, "run_times": ["a search for a fragment's poses with the learned potential PET-MAD (137 atoms): 1,691 s on 16 vCPUs (Intel Xeon).", "a search for a step's saddles with the learned potential PET-MAD (137 atoms): 2,630 s on 16 vCPUs (AMD EPYC).", "rev-vdW-DF2 search for a saddle and its ends in our DFT code, with the learned potential PET-MAD choosing the steps (137 atoms): 9,894 s on 16 vCPUs (AMD EPYC).", "rev-vdW-DF2 relaxation of a slab in our DFT code (112 atoms): 58 s on 16 vCPUs (AMD EPYC).", "rev-vdW-DF2 single point on a slab in our DFT code, with a search for lower electronic states, 4 runs (112 to 137 atoms): 32 to 830 s each on 16 vCPUs (AMD EPYC, Intel Xeon).", "r²SCAN+rVV10 single point on a slab in our DFT code, with a search for lower electronic states, 2 runs (112 to 137 atoms): 96 to 167 s each on 16 vCPUs (AMD EPYC).", "optB88-vdW single point on a slab in our DFT code, with a search for lower electronic states, 2 runs (112 to 137 atoms): 53 to 992 s each on 16 vCPUs (AMD EPYC, Intel Xeon).", "RPBE single point on a slab in our DFT code, with a search for lower electronic states, 2 runs (112 to 137 atoms): 35 to 1,553 s each on 16 vCPUs (AMD EPYC, Intel Xeon).", "searches for saddles and their ends with a learned potential, and not DFT (137 atoms): 12 s on one shared H100.", "rev-vdW-DF2 force constants of an adsorbate by finite differences in our DFT code, 5 runs (137 atoms): 1,341 to 6,088 s each on 16 vCPUs (AMD EPYC, Intel Xeon)."]}